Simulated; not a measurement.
{"formula": "LaPtSn", "space_group": "Pnma", "property": "electric field gradients and quadrupole couplings", "method": {"name": "r²SCAN", "program": "dft", "known_error": "These runs use's own PAW data, which differ from the ground state's."}, "notes": ["The gradients are for atoms at rest. Vzz is the tensor's principal value of largest size. A coupling is the size of eQVzz/h, for the isotope's tabulated quadrupole moment Q (Stone, IAEA, INDC(NDS)-0833, 2021).", "Spin–orbit coupling is left out, which can move the gradients at and beside Pt and Sn. In our tests it moved some heavy elements' by next to nothing, and Bi's in Bi₂Se₃ by over half.", "We haven't compared a gradient at Pt with measurement, so the known error doesn't cover it.", "The remaining notes are on the crystal's structure and ground state.", "A real form can lie above another if it is made at high pressure or temperature. DFT can also misrank two forms, as r²SCAN puts rutile above anatase, and hcp Co above bcc."], "caution": "Some of these results are doubtful; see the notes after them.", "structure": {"cell": {"a": 7.624, "b": 4.694, "c": 8.106}, "sites": [["La", "4c", 0.0154, 0.25, 0.1954], ["Pt", "4c", 0.2921, 0.25, 0.9092], ["Sn", "4c", 0.1749, 0.25, 0.5835]], "relaxed_in": "r²SCAN", "starting_structure": "a calculated one from the Materials Project"}, "values": {"sites": {"La": {"Vzz_1e21_V_per_m2": 4.38, "asymmetry": 0.18, "isotope": "139La", "quadrupole_coupling_size_MHz": 21.8, "highest_NQR_line_MHz": 4.66}, "Pt": {"Vzz_1e21_V_per_m2": 11.2, "asymmetry": 0.57, "Vzz_axis": "at 87° to its shortest bond (to Sn)"}, "Sn": {"Vzz_1e21_V_per_m2": 8.53, "asymmetry": 0.23}}}, "ground_state": {"method": "r²SCAN", "program": "dft", "energy_above_hull_meV_per_atom": 14, "magnetic_order": "none"}, "notes_on_the_results": {"notes": ["By Löwdin's projections in the DFT code, Pt's d orbitals hold 9.01 electrons, and dxy + dx²−y² − (dxz + dyz)/2 − dz² is 0.00, with z along the axis of Vzz. These counts move charge from anions to cations, so they compare only between sites with like neighbours, and to about 0.03 electron. A positive imbalance makes Vzz more positive, but uneven p orbitals, which aren't counted, often outweigh it.", "The gradient at Pt is what is left of large parts that cancel.", "At La and Sn, a coarser mesh of k-points may change the gradient by up to a quarter, or by 0.04 × 10²¹ V/m² where it is small.", "The remaining notes are on the crystal's structure and ground state.", "The crystal lies 14 meV per atom above another structure of this formula, one from the Materials Project in space group P-62m."]}, "run_times": {"this_property": ["r²SCAN single point with electric field gradients (12 atoms, 648 k-points): 2.7 min on 4 vCPUs (Intel Xeon).", "r²SCAN single point with electric field gradients on a coarser k-mesh as a check (12 atoms, 320 k-points): 77 s on 4 vCPUs (Intel Xeon).", "r²SCAN single point (12 atoms, 320 k-points): 15 s on 16 vCPUs (AMD EPYC).", "Together these used 20 vCPU-minutes."]}}